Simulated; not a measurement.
{"formula": "MnF4", "space_group": "Pnma", "property": "orbital make-up of the electronic states", "method": {"name": "r²SCAN+U+rVV10 (U = 1.7 eV on Mn), with Löwdin's projections of the states", "program": "our DFT code", "known_error": "In our tests on eleven compounds of Cr to Ni, VASP's U, which acts on other orbitals than our DFT code's, gave the d states 1 to 9 points more of the valence edge, in one made the lowest empty state another band's, and moved the d states' centre up by up to 0.4 eV and the anion's p down by up to 0.6 in the five where those were compared, while another choice of orbitals often changes a share by 10 to 60% of itself."}, "notes": ["Our DFT code projects the states on free atoms' orbitals, made orthogonal by Löwdin's method, and our own script averages over energy, so counts and shares are approximate.", "A shell's centre is the mean energy of the middle 80% of its filled states, over all its element's atoms, and its marks are the means around their 10% and 90% points. Its count includes its share of the bonds, so a formally empty shell has one too.", "What a shell has below the lowest energy that is counted, as in the 2s bands of N, O and F, is left out, so its count can be short.", "Energies are from the valence-band top, and states are counted down to −12 eV. A shell may have gaps between its marks, so its centre is a mean and needn't be a level. Weight in a distant band can pull a mark far out, and the centre too.", "The U lowers the filled states of the shell that it acts on and raises the empty ones, so these figures depend on its size.", "The shares of the highest filled and the lowest empty state are means over any states that are degenerate with them. Those within 0.3 eV can differ, since a flatter band nearby can outweigh that state.", "The rest of the states lies in shells that aren't named, such as most elements' outer s, or in no orbital, as between the atoms. Most metals' empty p shells aren't projected on, so their neighbours' counts and shares take in part of that weight.", "The remaining notes are on the crystal's structure and ground state.", "In our tests on five chlorides and bromides, the gap in r²SCAN with a U was up to 1.5 eV too narrow. We have tested no fluoride, whose gap may be several eV too narrow.", "r²SCAN+U+rVV10 can choose the wrong magnetic order, or give one to a crystal that really has none."], "values": {"filled_shells": {"Mn 3d": {"electrons_per_atom": 4.6, "centre_eV": -3.67, "lower_mark_eV": -5.5, "upper_mark_eV": -0.4}, "F 2p": {"electrons_per_atom": 5.5, "centre_eV": -2.51, "lower_mark_eV": -5.0, "upper_mark_eV": -0.6}}, "shares_within_0.3_eV_of_the_valence_band_top_percent": {"F 2p": 71, "Mn 3d": 28, "the rest": 1}, "shares_within_0.3_eV_of_the_conduction_band_bottom_percent": {"Mn 3d": 67, "F 2p": 26, "the rest": 6}, "shares_of_the_highest_filled_state_percent": {"F 2p": 71, "Mn 3d": 28, "the rest": 1}, "shares_of_the_lowest_empty_state_percent": {"Mn 3d": 69, "F 2p": 25, "the rest": 6}}, "structure": {"cell": {"a": 7.089, "b": 8.039, "c": 9.079}, "sites": [["Mn", "8d", 0.14, 0.0636, 0.2503], ["F", "4c", 0.0916, 0.25, 0.1249], ["F", "4c", 0.188, 0.25, 0.3762], ["F", "8d", 0.0897, 0.5791, 0.1175], ["F", "8d", 0.11, 0.5752, 0.6868], ["F", "8d", 0.1901, 0.576, 0.3864]], "relaxed_in": "r²SCAN+U+rVV10 (U = 1.7 eV on Mn)", "starting_structure": "a guess, made by putting other elements into another crystal's structure, and relaxing or resizing it with learned potentials"}, "ground_state": {"method": "r²SCAN+U+rVV10", "program": "our DFT code", "energy_above_hull_meV_per_atom": 38, "magnetic_order": "antiferromagnetic"}, "notes_on_the_results": {"notes": ["The remaining notes are on the crystal's structure and ground state.", "The crystal lies 38 meV per atom above another structure of this formula, one from the Materials Project in space group I4_1/a."]}, "run_times": {"this_property": ["Our DFT code, r²SCAN+U+rVV10 single point with density of states (40 atoms, 36 k-points, 336-point k-mesh for the density of states, spin-polarised): 4.2 min on 16 vCPUs (AMD EPYC)."]}}